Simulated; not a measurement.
{"formula": "Tl2NiBr5", "space_group": "I4mm", "property": "magnetic ground state among collinear orders", "method": {"name": "r²SCAN+U+rVV10 (U = 2.4 eV on Ni)", "program": "dft", "known_error": "On oxides and halides with a U in our tests, it told rightly whether a magnet has a net moment or is an antiferromagnet in 158 of 184, missed measured ordered moments by 0.3 μB on average, and gave an order to 10 of 11 that really have none. Its competing phases and elements may have used any of our builds. Put on one zero, their energies agreed within 0.13 meV per atom in nine of ten, but about one magnetic run in fifty ended in another state."}, "notes": ["The moments are spins alone, and a site's is that within a sphere whose radius is about 0.4 of its atom's shortest bond.", "A label such as Br1 counts that element's sites, in the structure's order.", "The values with spin–orbit coupling rest on a further run, with no atom moved and the spins started along c. All the others leave it out.", "In our tests on five chlorides and bromides, the gap in r²SCAN with a U was up to 1.5 eV too narrow."], "caution": "Some of these results are doubtful; see the notes after them.", "structure": {"cell": {"a": 7.542, "c": 8.721}, "sites": [["Tl", "4b", 0, 0.5, 0], ["Ni", "2a", 0, 0, 0.2177], ["Br", "2a", 0, 0, 0.9392], ["Br", "8c", 0.2235, 0.2235, 0.2568]], "relaxed_in": "r²SCAN+U+rVV10 (U = 2.4 eV on Ni)", "starting_structure": "a calculated one from the Alexandria database"}, "values": {"magnetic_order": "ferromagnetic", "kind_of_order_is_decided_in_this_method": true, "net_moment_μB_per_formula_unit": 1.0, "magnetisation_T": 0.047, "site_moments_μB": {"Ni": 1.29, "Br1": -0.06, "Br2": -0.05}, "with_spin_orbit": {"sizes_of_spin_moments_μB": {"Ni": 1.3}, "net_spin_moment_μB_per_formula_unit": 1.01}, "without_it_on_the_same_k_points": {"sizes_of_spin_moments_μB": {"Ni": 1.29}, "net_spin_moment_μB_per_formula_unit": 1.0}, "list_of_orders": [{"order": "parallel spins", "energy_meV_per_magnetic_atom": 0}, {"order": "spins opposed in 1/4 of the Ni–Ni pairs at 6.89 Å", "energy_meV_per_magnetic_atom": 5.7}, {"order": "spins opposed in half of the Ni–Ni pairs at 6.89 Å", "energy_meV_per_magnetic_atom": 12.0}, {"order": "spins opposed in all of the Ni–Ni pairs at 6.89 Å", "energy_meV_per_magnetic_atom": 17.9}]}, "ground_state": {"method": "r²SCAN+U+rVV10", "program": "dft", "energy_above_hull_meV_per_atom": 136}, "notes_on_the_results": {"notes": ["By their coarse meshes of k-points, the list's energies can be several meV off.", "This is the lowest state found from five collinear starts. The list's distances and energies, per Ni, are from rougher runs with fewer k-points, on the structure relaxed from parallel spins. With the two compared states relaxed and with the full k-points, the best other state of short period (spins opposed in half of the pairs at 6.89 Å) lies 10.8 meV per Ni higher. An order that turns over less often, as with two layers up and two down, or unevenly, as with one spin in four, lies closer to parallel spins, at +5.0 meV per Ni with the full k-points, but isn't counted as the best other state. The list leaves out the state without moments, which lies at +739.", "The electrons with a U may settle in several states, and this is the lowest that a search found in this cell."]}}